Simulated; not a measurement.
{"formula": "Zr5Al2C3", "space_group": "R-3m", "property": "plasma frequency and Fermi velocity", "method": {"name": "r²SCAN", "program": "The DFT code and BoltzTraP2 26.3.1", "known_error": "In our tests on 28 metals, its plasma frequencies missed the measured ones by 13% in the median and were mostly too high, most of all in the magnets Fe and FeSn, at 1.7 and 2.6 times the measured."}, "notes": ["BoltzTraP2 interpolated the bands from 2893 irreducible k-points. The sums over the Fermi surface are at 300 K, without spin–orbit coupling. The plasma frequency is Drude's, unscreened. All electrons are taken to have one mean free path λ, which isn't calculated. Correlations that make electrons heavier are left out."], "values": {"plasma_frequency_eV": 3.52, "rms_fermi_velocity_1e5_m_per_s": 5.42, "resistivity_times_mean_free_path_1e-16_ohm_m2": 22.2, "lowest_plasma_frequency_eV": 1.46, "highest_plasma_frequency_eV": 4.18, "resistivity_times_mean_free_path_along_best_axis_1e-16_ohm_m2": 16.0, "resistivity_times_mean_free_path_along_worst_axis_1e-16_ohm_m2": 99.2}, "structure": {"cell": {"a": 3.329, "c": 51.759}, "sites": [["Zr", "3a", 0, 0, 0], ["Zr", "6c", 0, 0, 0.1911], ["Zr", "6c", 0, 0, 0.2831], ["Al", "6c", 0, 0, 0.0964], ["C", "3b", 0, 0, 0.5], ["C", "6c", 0, 0, 0.3607]], "relaxed_in": "r²SCAN", "starting_structure": "a calculated one, made by putting other elements into a structure from the Materials Project or the Crystallography Open Database and relaxing it with the learned potential PET-OMat"}, "ground_state": {"method": "r²SCAN", "program": "dft", "energy_above_hull_meV_per_atom": 30, "magnetic_order": "none"}, "notes_on_the_results": {"notes": ["The plasma frequency is 4.18 eV in the ab plane and 1.46 along c, with a root mean square of 3.52.", "The resistivity times λ is 16.0 × 10⁻¹⁶ Ω m² in the ab plane and 99.2 along c, with a harmonic mean of 22.2."]}, "run_times": {"this_property": ["r²SCAN single point with band energies (10 atoms, 361 k-points, bands at 52 k-points): 11 s on 4 vCPUs (AMD EPYC).", "r²SCAN single point with band energies, 9 runs (10 atoms, 361 k-points): from 7 s (bands at 132 k-points) to 99 s (bands at 1,446 k-points) on 16 vCPUs, summing to 3.8 min.", "BoltzTraP2, band interpolation and Boltzmann transport, 5 runs (10 atoms, 5 bands): from 4 s (52 irreducible k-points) to 49 s (2,893 irreducible k-points) on 4 vCPUs (Intel Xeon), summing to 68 s.", "Together these used 65 vCPU-minutes."]}}